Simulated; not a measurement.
{"formula": "Zr3ZnO", "space_group": "Cmcm", "property": "phonon-limited electrical resistivity", "method": {"name": "Harmonic phonons and their coupling to the electrons by linear response in r²SCAN, without spin–orbit coupling, and then the Boltzmann equation, whose result our own script scales to the converged plasma energy", "program": "dft", "known_error": "In our tests it gave 0.35 to 1.6 times the measured resistivities of 37 compounds, and typically 0.85 times."}, "notes": ["The mesh of phonons stands for a supercell 11 Å wide. The electrons' smearing of 0.4 eV, with which the phonons were calculated, can hide a weak charge-density wave. For the sums over the Fermi surface, the phonons and their coupling were interpolated onto a much denser mesh.", "The resistivity that is given without an axis is the inverse of the conductivity's mean over directions, the mean free path is a mean too, and the plasma energy a root mean square.", "The mean free path isn't scaled to the converged plasma energy, and its convergence with the mesh for the Fermi surface wasn't checked. With an eighth of the points on the mesh for the Fermi surface, the resistivity comes out within 1%, and the wire's differs by under 1%. The full mesh's density of states is within 3% of the converged one. The phonons' own mesh wasn't refined. At q = (0, 0, 0.5), q = (0, 1, 0), q = (0.5, 0.5, 0) and q = (0.5, 0.5, 0.5) in the reciprocal axes of the cell that is given, where a distortion would double the primitive cell, the phonons are merely interpolated, so an instability there could be missed.", "In our tests on 20 superconductors, λ in r²SCAN was typically 1.5 times the value inferred from experiment."], "structure": {"cell": {"a": 3.402, "b": 11.254, "c": 8.848}, "sites": [["Zr", "4c", 0, 0.0522, 0.25], ["Zr", "8f", 0, 0.3696, 0.0459], ["Zn", "4c", 0, 0.7483, 0.25], ["O", "4a", 0, 0, 0]], "relaxed_in": "r²SCAN", "starting_structure": "a calculated one from the Open Quantum Materials Database"}, "values": {"resistivity_300K_microohm_cm": 55, "resistivity_by_axis_300K_microohm_cm": {"a": 28, "b": 160, "c": 80}, "resistivity_rise_300K_percent_per_K": 0.37, "resistivity_77K_microohm_cm": 8.4, "resistivity_of_8nm_wire_along_best_of_three_axes_300K_microohm_cm": 34, "current_weighted_mean_free_path_300K_nm": 3.0, "drude_lifetime_300K_fs": 7.3, "electronic_thermal_conductivity_by_wiedemann_franz_300K_W_per_m_K": 13, "plasma_energy_eV": 3.5, "plasma_energy_by_axis_eV": {"a": 5.0, "b": 1.9, "c": 2.7}, "root_mean_square_fermi_speed_1e6_m_per_s": 0.36, "states_of_both_spins_at_fermi_level_per_eV_per_atom": 0.6, "electron_phonon_coupling_lambda": 0.5, "transport_electron_phonon_coupling": 0.58, "phonon_energy_below_which_half_of_the_transport_coupling_lies_meV": 17, "phonon_energy_below_which_half_of_the_resistivity_at_77K_lies_meV": 15}, "ground_state": {"method": "r²SCAN", "program": "dft", "energy_above_hull_meV_per_atom": 0, "magnetic_order": "none"}, "notes_on_the_results": {"notes": ["In μΩ cm, the resistivity is 1207 times the transport coupling, λ_tr, over the square of the plasma energy in eV, times 0.95 for how fully 300 K excites the phonons, and times 1.00 for the rest: the current favours the states that scatter least, and the bands change within kT of the Fermi level. The rise with temperature and the value at 77 K are by Ziman's formula, which at 77 K lay 10 to 80% above the full Boltzmann equation in our tests.", "The wire is a square one along a, the best of three directions at right angles, whose walls scatter every electron diffusely. Wires in other directions may differ: in our two tests on cubic metals, they gave up to 7% more in NiAl, and about twice as much in ReO₃."]}, "run_times": {"this_property": ["r²SCAN single point, 2 runs (10 atoms): 5 s (81 k-points) and 21 s (576 k-points) on 4 vCPUs.", "r²SCAN relaxation (10 atoms, 288 k-points, 2 steps): 12 s on 4 vCPUs (AMD EPYC 9R45).", "r²SCAN DFPT electron–phonon coupling with its ground state, Boltzmann resistivity and Eliashberg equations (10 atoms, 270 k-points, 10-point q-mesh, 5,120-point fine k- and q-mesh): 66 min on 60 vCPUs (Intel Xeon).", "Together these used 66 vCPU-hours."]}}